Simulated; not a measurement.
{"material": "amorphous SiO₂/largely crystalline HfO₂ with an oxide layer of 50% In and 50% Sc", "family": "dipole layers between amorphous silica and largely crystalline hafnia", "design": {"dopant": "In", "codopant": "Sc", "share": 50}, "added_cations_1e14_per_cm2": {"In": 3.63, "Sc": 3.63}, "method": "Learned potentials made this structure. NEP89 quenched the two films, and PET-MAD relaxed them, and then, with every mass set to 25 u, melted the middle of the stack at 5000 K, held it at 3200 K for 4.5 ps, cooled it to 1400 K in 9 ps and then to 100 K, and relaxed it. r²SCAN at 500 eV (PAW, Γ point, dipole correction) then relaxed it for up to 12 steps, towards 0.12 eV/Å. Atoms tagged 0 stayed where the potentials put them, and those tagged 2 moved as one body. The undoped stacks' and crystalline oxides' values were calculated beforehand in the DFT code, with the same PAW files. A threshold shift is the vacuum step of a blank, which is the same stack with a layer of HfO₂, less this stack's.", "check_against_measurements": "This method missed its check: for six elements, differences between mean shifts were 0.32 V off, where 0.25 was allowed and predicting no change gives 0.44. That supports a large change's direction, and not its size. The other quantities are unchecked. No measured shift was compared for In. Measured with Sc alone, in other stacks: −0.05 V for a whole film of its oxide, with fixed charge taken out (Adachi et al., ECS Transactions 11(4), 157, 2007).", "limits": "There is no silicon channel, gate metal or fixed charge, and the layer was put at the interface by hand. The potentials have no explicit long-range electrostatics. PET-MAD's energies favour large dipoles more than r²SCAN's do, so it probably exaggerates differences between layers. The slab's free faces can set its gap. The melt's height is fixed by an assumed volume for each oxide, which the added thickness mostly repeats.", "note": "This is one small glass. Its step scatters from glass to glass by 0.6 to 1.2 V, depending on the layer, so only the mean of many is a prediction. A state's shares are as the DFT code divides it among the atoms, and another division would give other shares.", "zero_of_the_shifts": "The blank only adds HfO₂ to HfO₂, which should shift nothing, yet its vacuum step lies 0.26 ± 0.05 V from that of the stack with no layer, for an unknown cause. So the zero of these shifts is unsure by about that much, and those from the blank were mostly more negative than the measured ones. This layer's mean shift is negative from the blank and positive from the stack with no layer, so the calculation doesn't show which way it moves a threshold.", "threshold_shift_of_all_cells_V": {"mean": -0.08, "standard_error": 0.066, "cells": 127, "mean_from_the_stack_with_no_layer": 0.192}, "r2SCAN": {"vacuum_step_hafnia_less_silica_eV": -1.989, "slab_gap_eV": 2.854, "highest_filled_state_shares": {"O": 0.96, "Si": 0.03, "Hf": 0.0, "Sc": 0.01, "In": 0.01}, "lowest_empty_state_shares": {"O": 0.55, "Si": 0.02, "Hf": 0.08, "Sc": 0.05, "In": 0.3}, "threshold_shift_V": 0.469, "largest_force_left_eV_per_angstrom": 0.094, "dopants": {"In": {"effective_coordination_number": 4.3, "oxygen_bond_angstrom": 2.103, "share_of_its_oxygens_on_Si": 0.56, "share_of_its_oxygens_on_Hf": 0.38}, "Sc": {"effective_coordination_number": 4.2, "oxygen_bond_angstrom": 2.042, "share_of_its_oxygens_on_Si": 0.56, "share_of_its_oxygens_on_Hf": 0.38}}, "Si_O_Si_bridges": 41, "oxygens_on_one_Si": 14, "O_O_bonds": 0}, "structure_from_the_learned_potentials": {"cell_angstrom": [10.5, 10.5, 29.0], "elements": "O Si O Si O O O Si O O Si Si O O Si Si O Si O Si O O O O O O Si O O Si Si O Si O O O O O O O O O Si O Si Si Si Si O O O O O O O O Si Si O O O O Si Si O O Si O O O O Si O O Hf O Hf O O O O O O O Hf Hf O Hf O O O O O O O O O O O Hf O Hf O O O Hf Hf O Hf O Hf O O O O Hf O O O O O Hf Hf Hf O Hf O Hf O O O O O Hf Hf O Hf Hf Hf O Hf O Hf O O O Sc Sc O O O In O O O O O O O In Sc Sc In In", "tags": "10011010111001110001011000111001110010000001100101111000100010110011111012112111111111122212211122222221211122212221212122211111222121122221112211111111111111111111", "positions_angstrom": [[6.405, 1.854, 12.48], [8.084, 5.656, 6.833], [2.458, 1.23, 8.029], [9.382, 10.188, 14.288], [3.955, 6.318, 10.239], [4.621, 7.228, 5.738], [2.416, 2.97, 10.122], [8.967, 0.831, 7.417], [3.285, 7.338, 12.696], [6.124, 8.099, 10.788], [2.853, 3.432, 11.61], [7.81, 8.662, 7.034], [7.625, 8.585, 8.667], [8.581, 6.558, 10.996], [2.867, 6.433, 11.465], [6.672, 9.255, 9.813], [8.011, 5.58, 8.461], [2.859, 3.557, 6.0], [8.404, 7.239, 6.506], [5.56, 5.568, 14.064], [5.014, 1.647, 7.475], [5.039, 6.166, 17.961], [7.75, 8.08, 13.088], [6.356, 9.006, 6.402], [0.539, 3.223, 8.197], [4.599, 8.04, 8.201], [5.935, 2.962, 11.305], [9.514, 4.278, 10.344], [3.584, 8.126, 15.128], [5.016, 5.669, 6.152], [3.93, 6.607, 8.627], [7.226, 10.326, 10.929], [1.189, 7.414, 9.374], [2.38, 4.955, 11.882], [9.648, 1.973, 6.468], [4.716, 5.544, 7.73], [0.9, 0.622, 10.884], [10.43, 6.488, 9.185], [6.643, 5.344, 6.068], [5.637, 10.237, 8.991], [2.336, 6.854, 8.385], [2.965, 3.714, 7.611], [6.07, 1.26, 8.622], [7.144, 4.016, 11.352], [3.72, 8.619, 13.589], [10.417, 3.417, 6.679], [4.815, 8.59, 6.672], [7.692, 0.9, 11.993], [9.85, 0.458, 8.712], [9.539, 9.24, 10.843], [5.299, 8.862, 13.201], [8.136, 0.445, 13.501], [1.505, 7.186, 10.973], [3.967, 4.629, 5.405], [7.546, 1.38, 7.975], [0.984, 8.976, 9.277], [6.281, 7.845, 12.387], [3.644, 0.997, 6.887], [3.87, 9.921, 6.457], [9.304, 4.615, 6.448], [4.484, 3.476, 11.685], [1.226, 3.705, 5.696], [9.076, 5.745, 9.718], [8.722, 3.548, 11.545], [8.76, 9.914, 6.629], [3.258, 1.998, 5.64], [0.043, 10.136, 9.947], [10.36, 9.284, 13.411], [5.896, 2.237, 9.879], [9.212, 3.656, 13.071], [2.953, 9.978, 13.352], [2.073, 2.758, 8.564], [7.198, 7.757, 17.428], [3.334, 9.115, 21.773], [8.432, 3.572, 18.064], [8.471, 3.268, 16.025], [1.582, 8.001, 22.059], [1.621, 7.766, 19.946], [1.669, 2.542, 19.796], [5.092, 0.028, 19.351], [1.122, 3.628, 15.81], [9.247, 5.334, 18.36], [2.819, 0.033, 17.682], [6.701, 4.45, 14.266], [3.355, 1.03, 19.521], [3.383, 6.576, 19.377], [0.112, 0.089, 17.621], [10.333, 0.088, 23.162], [8.581, 4.185, 23.588], [5.08, 4.184, 23.595], [3.134, 7.905, 17.835], [8.584, 1.379, 23.537], [1.585, 9.439, 23.586], [5.106, 7.602, 19.98], [5.14, 2.311, 15.333], [3.472, 4.288, 16.772], [10.332, 9.115, 21.772], [8.581, 9.437, 23.588], [5.082, 6.628, 23.538], [3.334, 5.335, 23.164], [10.329, 1.338, 21.577], [3.334, 0.084, 23.164], [1.579, 6.629, 23.531], [8.647, 2.558, 19.87], [1.578, 1.38, 23.534], [10.367, 1.251, 19.416], [10.293, 6.625, 19.386], [6.843, 4.726, 18.901], [6.833, 0.086, 23.164], [3.335, 3.865, 21.773], [8.581, 2.749, 22.062], [5.376, 9.762, 16.48], [6.828, 3.866, 21.774], [3.334, 1.338, 21.582], [5.083, 9.436, 23.591], [5.036, 3.929, 18.192], [6.827, 6.589, 21.582], [5.949, 6.712, 15.238], [6.83, 9.117, 21.772], [1.505, 10.464, 19.848], [10.332, 6.587, 21.578], [8.581, 8.0, 22.061], [6.831, 5.334, 23.166], [1.557, 9.13, 18.326], [8.522, 7.639, 19.895], [4.829, 7.866, 16.608], [3.543, 4.57, 19.336], [4.22, 0.859, 16.402], [1.585, 4.187, 23.587], [3.334, 6.588, 21.58], [5.086, 1.379, 23.54], [10.483, 2.693, 17.933], [8.584, 6.626, 23.532], [1.942, 3.85, 18.043], [6.772, 6.714, 19.224], [10.333, 3.863, 21.772], [5.082, 7.998, 22.063], [1.584, 2.749, 22.06], [10.333, 5.335, 23.161], [1.424, 5.613, 18.638], [6.655, 1.176, 19.504], [5.114, 2.581, 19.985], [5.081, 2.748, 22.064], [6.831, 1.34, 21.58], [2.576, 1.425, 15.424], [8.434, 0.154, 19.132], [3.139, 3.446, 14.908], [9.584, 7.813, 12.111], [10.37, 0.96, 14.618], [5.826, 6.317, 12.654], [8.702, 9.415, 15.573], [9.856, 4.419, 14.86], [6.634, 2.382, 17.868], [4.101, 4.969, 14.197], [8.726, 1.911, 11.279], [2.307, 2.565, 12.873], [3.743, 2.235, 17.929], [10.395, 7.991, 17.917], [9.59, 6.405, 14.643], [1.385, 0.596, 12.836], [6.973, 2.644, 14.635], [0.773, 1.544, 16.236], [7.937, 7.409, 15.175], [8.718, 9.224, 17.712]]}, "structure_after_r2SCAN": {"cell_angstrom": [10.5, 10.5, 29.0], "elements": "O Si O Si O O O Si O O Si Si O O Si Si O Si O Si O O O O O O Si O O Si Si O Si O O O O O O O O O Si O Si Si Si Si O O O O O O O O Si Si O O O O Si Si O O Si O O O O Si O O Hf O Hf O O O O O O O Hf Hf O Hf O O O O O O O O O O O Hf O Hf O O O Hf Hf O Hf O Hf O O O O Hf O O O O O Hf Hf Hf O Hf O Hf O O O O O Hf Hf O Hf Hf Hf O Hf O Hf O O O Sc Sc O O O In O O O O O O O In Sc Sc In In", "tags": "10011010111001110001011000111001110010000001100101111000100010110011111012112111111111122212211122222221211122212221212122211111222121122221112211111111111111111111", "positions_angstrom": [[6.485, 1.86, 12.454], [8.084, 5.656, 6.833], [2.458, 1.23, 8.029], [9.548, 10.192, 14.136], [3.96, 6.333, 10.244], [4.621, 7.228, 5.738], [2.439, 3.015, 10.113], [8.967, 0.831, 7.417], [3.332, 7.387, 12.713], [6.16, 8.044, 10.726], [2.914, 3.472, 11.584], [7.81, 8.662, 7.034], [7.625, 8.585, 8.667], [8.601, 6.536, 10.999], [2.897, 6.466, 11.483], [6.667, 9.246, 9.793], [8.011, 5.58, 8.461], [2.859, 3.557, 6.0], [8.404, 7.239, 6.506], [5.736, 5.554, 14.019], [5.014, 1.647, 7.475], [5.393, 6.086, 17.775], [7.859, 8.107, 13.012], [6.356, 9.006, 6.402], [0.539, 3.223, 8.197], [4.599, 8.04, 8.201], [5.978, 2.962, 11.288], [9.551, 4.271, 10.299], [3.762, 8.429, 15.104], [5.016, 5.669, 6.152], [3.93, 6.607, 8.627], [7.211, 10.294, 10.923], [1.19, 7.414, 9.373], [2.427, 4.983, 11.92], [9.648, 1.973, 6.468], [4.716, 5.544, 7.73], [0.941, 0.655, 10.805], [10.43, 6.488, 9.185], [6.643, 5.344, 6.068], [5.637, 10.237, 8.991], [2.336, 6.854, 8.385], [2.965, 3.714, 7.611], [6.07, 1.26, 8.622], [7.188, 4.012, 11.312], [3.864, 8.705, 13.504], [10.417, 3.417, 6.679], [4.815, 8.59, 6.672], [7.741, 0.877, 11.931], [9.85, 0.458, 8.712], [9.549, 9.27, 10.847], [5.434, 8.845, 13.103], [8.246, 0.425, 13.417], [1.517, 7.188, 10.981], [3.967, 4.629, 5.405], [7.546, 1.38, 7.975], [0.984, 8.976, 9.277], [6.405, 7.806, 12.31], [3.644, 0.997, 6.887], [3.87, 9.921, 6.457], [9.304, 4.615, 6.448], [4.541, 3.513, 11.66], [1.226, 3.705, 5.696], [9.079, 5.741, 9.707], [8.754, 3.509, 11.467], [8.76, 9.914, 6.629], [3.258, 1.998, 5.64], [0.048, 10.143, 9.931], [10.525, 9.245, 13.309], [5.898, 2.232, 9.874], [9.223, 3.572, 13.01], [3.166, 10.094, 13.189], [2.073, 2.758, 8.564], [7.565, 7.677, 17.24], [3.729, 9.05, 21.575], [8.793, 3.554, 17.91], [8.909, 3.179, 15.868], [1.977, 7.936, 21.86], [1.989, 7.727, 19.748], [2.079, 2.451, 19.614], [5.585, -0.082, 19.354], [1.327, 3.724, 15.562], [9.529, 5.365, 18.18], [3.459, -0.259, 17.629], [6.898, 4.486, 14.372], [3.845, 0.894, 19.336], [3.75, 6.458, 19.189], [0.573, 0.137, 17.417], [10.728, 0.023, 22.963], [8.976, 4.12, 23.389], [5.475, 4.12, 23.397], [3.372, 7.674, 17.621], [8.979, 1.314, 23.338], [1.98, 9.374, 23.387], [5.474, 7.526, 19.77], [5.383, 2.215, 15.158], [3.75, 4.155, 16.636], [10.727, 9.05, 21.574], [8.976, 9.372, 23.389], [5.477, 6.563, 23.34], [3.729, 5.27, 22.965], [10.724, 1.273, 21.379], [3.729, 0.019, 22.966], [1.974, 6.564, 23.332], [9.014, 2.515, 19.691], [1.973, 1.316, 23.336], [10.796, 1.199, 19.23], [10.652, 6.609, 19.197], [7.176, 4.641, 18.73], [7.228, 0.021, 22.966], [3.73, 3.8, 21.574], [8.976, 2.685, 21.863], [5.801, 9.746, 16.343], [7.223, 3.801, 21.576], [3.729, 1.273, 21.383], [5.478, 9.371, 23.393], [5.396, 3.81, 17.974], [7.222, 6.524, 21.384], [6.076, 6.783, 15.108], [7.225, 9.052, 21.573], [1.902, 10.404, 19.653], [10.727, 6.522, 21.379], [8.976, 7.936, 21.863], [7.226, 5.269, 22.967], [1.935, 9.087, 18.127], [8.883, 7.62, 19.704], [5.082, 7.918, 16.501], [3.918, 4.45, 19.145], [4.444, 0.719, 16.109], [1.98, 4.122, 23.389], [3.728, 6.523, 21.382], [5.481, 1.314, 23.342], [10.832, 2.73, 17.817], [8.979, 6.561, 23.333], [2.284, 3.761, 17.942], [7.138, 6.625, 19.023], [10.728, 3.798, 21.574], [5.477, 7.933, 21.864], [1.979, 2.684, 21.862], [10.728, 5.27, 22.962], [1.744, 5.485, 18.595], [7.09, 1.132, 19.312], [5.519, 2.506, 19.776], [5.476, 2.683, 21.866], [7.226, 1.275, 21.382], [2.664, 1.435, 15.472], [8.876, 0.113, 18.954], [3.302, 3.408, 14.78], [9.692, 7.773, 12.069], [10.524, 0.991, 14.353], [5.984, 6.27, 12.591], [8.938, 9.451, 15.464], [10.088, 4.499, 14.636], [7.058, 2.336, 17.651], [4.279, 4.953, 14.123], [8.745, 1.884, 11.171], [2.406, 2.571, 12.835], [4.214, 2.044, 17.71], [10.758, 7.964, 17.713], [9.718, 6.453, 14.331], [1.505, 0.595, 12.717], [7.246, 2.636, 14.551], [0.783, 1.722, 16.0], [8.104, 7.449, 15.053], [9.061, 9.157, 17.557]]}, "run_times": ["melt and quench of 2 cells with the learned potential PET-MAD, 64 runs (164 atoms): 2,557 to 7,213 s each on 4 vCPUs (AMD EPYC, Intel Xeon).", "r²SCAN relaxation, 128 runs (164 atoms): 101 to 719 s each on 16 vCPUs (AMD EPYC, Intel Xeon).", "HSE06 single point, 4 runs (164 atoms): 594 to 761 s each on 16 vCPUs (AMD EPYC, Intel Xeon)."]}